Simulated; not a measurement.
{"material": "amorphous SiO₂/largely crystalline HfO₂ with an oxide layer of 75% Mg and 25% La", "family": "dipole layers between amorphous silica and largely crystalline hafnia", "design": {"dopant": "La", "codopant": "Mg", "share": 75}, "added_cations_1e14_per_cm2": {"La": 1.81, "Mg": 5.44}, "method": "Learned potentials made this structure. NEP89 quenched the two films, and PET-MAD relaxed them, and then, with every mass set to 25 u, melted the middle of the stack at 5000 K, held it at 3200 K for 4.5 ps, cooled it to 1400 K in 9 ps and then to 100 K, and relaxed it. r²SCAN at 500 eV (PAW, Γ point, dipole correction) then relaxed it for up to 12 steps, towards 0.12 eV/Å. Atoms tagged 0 stayed where the potentials put them, and those tagged 2 moved as one body. The undoped stacks' and crystalline oxides' values were calculated beforehand in the DFT code, with the same PAW files. A threshold shift is the vacuum step of a blank, which is the same stack with a layer of HfO₂, less this stack's.", "check_against_measurements": "This method missed its check: for six elements, differences between mean shifts were 0.32 V off, where 0.25 was allowed and predicting no change gives 0.44. That supports a large change's direction, and not its size. The other quantities are unchecked.", "limits": "There is no silicon channel, gate metal or fixed charge, and the layer was put at the interface by hand. The potentials have no explicit long-range electrostatics. PET-MAD's energies favour large dipoles more than r²SCAN's do, so it probably exaggerates differences between layers. The slab's free faces can set its gap. The melt's height is fixed by an assumed volume for each oxide, which the added thickness mostly repeats.", "note": "This is one small glass. Its step scatters from glass to glass by 0.6 to 1.2 V, depending on the layer, so only the mean of many is a prediction. A state's shares are as the DFT code divides it among the atoms, and another division would give other shares.", "zero_of_the_shifts": "The blank only adds HfO₂ to HfO₂, which should shift nothing, yet its vacuum step lies 0.26 ± 0.05 V from that of the stack with no layer, for an unknown cause. So the zero of these shifts is unsure by about that much, and those from the blank were mostly more negative than the measured ones.", "threshold_shift_of_all_cells_V": {"mean": -0.414, "standard_error": 0.083, "cells": 127, "mean_from_the_stack_with_no_layer": -0.152}, "r2SCAN": {"vacuum_step_hafnia_less_silica_eV": -1.133, "slab_gap_eV": 3.981, "highest_filled_state_shares": {"Si": 0.01, "O": 0.92, "Hf": 0.03, "La": 0.04, "Mg": 0.0}, "lowest_empty_state_shares": {"Si": 0.03, "O": 0.51, "Hf": 0.41, "La": 0.03, "Mg": 0.03}, "threshold_shift_V": -0.484, "largest_force_left_eV_per_angstrom": 0.111, "dopants": {"La": {"effective_coordination_number": 4.4, "oxygen_bond_angstrom": 2.358, "share_of_its_oxygens_on_Si": 0.78, "share_of_its_oxygens_on_Hf": 0.22}, "Mg": {"effective_coordination_number": 4.06, "oxygen_bond_angstrom": 2.001, "share_of_its_oxygens_on_Si": 0.61, "share_of_its_oxygens_on_Hf": 0.57}}, "Si_O_Si_bridges": 40, "oxygens_on_one_Si": 16, "O_O_bonds": 0}, "structure_from_the_learned_potentials": {"cell_angstrom": [10.5, 10.5, 28.0], "elements": "Si O Si O O O O O O Si O O O O Si Si O Si O Si O O O O Si O Si Si O O Si O O Si Si Si O O O Si O Si O O O Si Si Si Si O O O O O O O O O O O Si Si O O Si O O Si O O O O Hf O O O O O O O O O O O Hf Hf Hf O Hf O O O O O Hf Hf O O Hf O Hf O O O Hf O O O O Hf Hf O O Hf O O O O Hf Hf O O Hf Hf O O Hf O O Hf O O O Hf Hf O O O Hf O Hf O Hf O O La Mg O O Mg O Mg La O O Mg O Mg O O Mg", "tags": "11101010110010101110000110000110000010011010110111100110111000100001110011112122211211121222111221212222121122212221211121121112211112211221222211111111111111111", "positions_angstrom": [[6.066, 7.964, 11.471], [10.354, 1.045, 10.07], [2.283, 8.758, 11.346], [9.895, 1.526, 5.968], [6.97, 2.82, 16.888], [2.95, 8.216, 5.246], [5.151, 6.728, 11.824], [3.954, 6.67, 8.671], [4.981, 4.051, 13.054], [1.64, 3.256, 13.322], [7.539, 0.433, 5.2], [5.524, 9.154, 5.171], [1.702, 7.201, 11.389], [8.316, 4.594, 7.612], [7.009, 1.458, 10.291], [4.426, 3.384, 8.494], [5.498, 2.243, 14.698], [7.261, 4.236, 8.765], [0.714, 4.417, 13.942], [0.412, 2.685, 6.511], [1.203, 8.597, 7.157], [1.874, 0.763, 8.136], [1.94, 2.366, 6.095], [7.403, 5.507, 9.748], [8.198, 5.972, 11.053], [10.326, 4.081, 5.946], [7.068, 9.426, 5.641], [8.041, 10.284, 8.241], [0.317, 2.795, 8.14], [5.458, 8.553, 9.975], [3.224, 2.631, 11.087], [9.375, 7.399, 7.192], [2.1, 6.208, 6.74], [9.219, 7.242, 5.574], [4.06, 9.236, 5.901], [2.875, 1.327, 6.946], [0.749, 1.968, 12.973], [3.12, 4.274, 8.166], [8.546, 5.795, 5.249], [4.402, 3.435, 14.438], [6.157, 9.293, 12.423], [1.636, 7.568, 5.968], [7.99, 4.773, 12.159], [5.764, 4.244, 8.141], [7.48, 2.895, 9.633], [7.0, 2.204, 15.405], [8.265, 1.59, 6.077], [4.184, 8.283, 8.961], [0.593, 6.752, 10.285], [4.359, 3.491, 10.217], [7.836, 0.04, 9.831], [0.289, 7.352, 5.041], [3.415, 0.221, 5.902], [9.841, 5.984, 10.973], [2.907, 8.909, 9.796], [9.588, 9.929, 7.905], [3.672, 1.427, 12.012], [2.079, 2.358, 10.041], [7.481, 1.661, 11.844], [7.849, 1.303, 7.655], [10.303, 8.498, 7.955], [2.657, 5.803, 8.215], [1.403, 5.835, 9.243], [7.112, 9.356, 7.273], [8.732, 4.411, 6.068], [4.313, 8.902, 7.452], [8.168, 8.371, 5.04], [0.954, 1.68, 9.129], [1.062, 9.677, 11.862], [10.479, 8.045, 9.505], [4.19, 2.051, 7.591], [7.878, 3.098, 5.575], [4.126, 10.021, 17.229], [3.484, 9.137, 12.322], [0.685, 5.961, 19.294], [8.943, 6.283, 14.405], [0.746, 4.297, 22.959], [9.805, 3.608, 17.73], [4.248, 4.297, 22.959], [0.747, 9.546, 22.96], [9.499, 1.888, 20.95], [4.215, 0.692, 19.281], [2.59, 0.902, 17.134], [7.748, 9.545, 22.959], [7.833, 10.012, 17.1], [4.078, 4.842, 17.565], [6.06, 7.111, 18.859], [4.249, 9.546, 22.959], [2.517, 7.54, 18.758], [5.998, 9.863, 21.14], [5.996, 1.89, 20.95], [9.499, 9.862, 21.139], [7.846, 6.041, 19.36], [5.999, 5.643, 17.509], [0.667, 5.034, 17.594], [2.497, 8.395, 22.53], [4.244, 7.105, 22.897], [4.143, 6.018, 19.318], [9.499, 3.146, 22.532], [9.448, 6.179, 17.221], [4.248, 5.73, 21.429], [7.75, 4.296, 22.96], [7.75, 7.104, 22.9], [4.249, 1.856, 22.907], [9.423, 7.501, 18.815], [2.498, 4.615, 21.141], [9.463, 0.79, 17.251], [4.414, 9.91, 15.276], [9.499, 4.61, 21.137], [5.998, 3.145, 22.533], [9.499, 8.395, 22.531], [4.513, 3.146, 18.552], [0.748, 7.104, 22.904], [4.25, 0.484, 21.434], [2.492, 7.141, 20.946], [2.409, 8.867, 17.222], [0.749, 1.855, 22.905], [9.593, 8.753, 17.061], [9.227, 4.611, 13.758], [0.706, 10.054, 17.214], [2.5, 1.893, 20.952], [5.989, 0.366, 17.434], [9.34, 2.009, 18.853], [2.498, 3.147, 22.534], [0.79, 1.06, 19.172], [0.701, 8.544, 19.005], [2.66, 1.984, 18.814], [5.999, 4.613, 21.142], [5.999, 7.139, 20.948], [6.149, 1.932, 18.788], [7.886, 3.24, 14.422], [7.674, 3.169, 19.251], [7.482, 0.68, 15.194], [7.749, 0.48, 21.432], [0.748, 5.732, 21.43], [7.803, 0.619, 19.262], [4.499, 8.4, 18.478], [7.748, 1.854, 22.902], [0.75, 0.483, 21.433], [4.284, 4.468, 15.631], [7.75, 5.73, 21.43], [9.501, 7.138, 20.948], [5.998, 8.396, 22.53], [2.499, 9.867, 21.142], [2.433, 6.163, 17.263], [9.671, 0.39, 12.002], [6.724, 3.251, 12.682], [7.652, 7.456, 11.376], [7.57, 8.463, 18.56], [4.762, 10.384, 11.36], [7.237, 8.654, 15.749], [8.74, 7.461, 15.827], [2.521, 0.144, 13.995], [2.878, 2.774, 14.312], [5.502, 1.093, 10.036], [6.203, 9.656, 14.436], [0.781, 10.126, 15.271], [7.82, 4.593, 17.888], [2.15, 3.693, 17.889], [2.522, 3.869, 12.022], [4.122, 5.206, 11.754]]}, "structure_after_r2SCAN": {"cell_angstrom": [10.5, 10.5, 28.0], "elements": "Si O Si O O O O O O Si O O O O Si Si O Si O Si O O O O Si O Si Si O O Si O O Si Si Si O O O Si O Si O O O Si Si Si Si O O O O O O O O O O O Si Si O O Si O O Si O O O O Hf O O O O O O O O O O O Hf Hf Hf O Hf O O O O O Hf Hf O O Hf O Hf O O O Hf O O O O Hf Hf O O Hf O O O O Hf Hf O O Hf Hf O O Hf O O Hf O O O Hf Hf O O O Hf O Hf O Hf O O La Mg O O Mg O Mg La O O Mg O Mg O O Mg", "tags": "11101010110010101110000110000110000010011010110111100110111000100001110011112122211211121222111221212222121122212221211121121112211112211221222211111111111111111", "positions_angstrom": [[6.117, 7.978, 11.427], [10.371, 1.052, 10.084], [2.318, 8.776, 11.34], [9.895, 1.526, 5.968], [7.257, 2.881, 16.798], [2.95, 8.216, 5.246], [5.236, 6.72, 11.778], [3.954, 6.67, 8.671], [5.119, 4.025, 12.961], [1.797, 3.316, 13.386], [7.539, 0.433, 5.2], [5.524, 9.154, 5.171], [1.714, 7.232, 11.391], [8.316, 4.594, 7.612], [7.059, 1.449, 10.289], [4.426, 3.384, 8.494], [5.719, 2.308, 14.664], [7.265, 4.237, 8.765], [0.902, 4.494, 14.028], [0.412, 2.685, 6.511], [1.203, 8.597, 7.157], [1.874, 0.763, 8.136], [1.94, 2.366, 6.095], [7.425, 5.525, 9.725], [8.23, 5.994, 11.022], [10.326, 4.081, 5.946], [7.068, 9.426, 5.641], [8.041, 10.284, 8.241], [0.317, 2.795, 8.14], [5.478, 8.561, 9.942], [3.241, 2.635, 11.078], [9.375, 7.399, 7.192], [2.1, 6.208, 6.74], [9.219, 7.242, 5.574], [4.06, 9.236, 5.901], [2.875, 1.327, 6.946], [0.86, 2.067, 13.033], [3.12, 4.274, 8.166], [8.546, 5.795, 5.249], [4.595, 3.469, 14.382], [6.211, 9.306, 12.372], [1.636, 7.568, 5.968], [8.046, 4.807, 12.125], [5.764, 4.244, 8.141], [7.505, 2.912, 9.65], [7.248, 2.274, 15.313], [8.265, 1.59, 6.077], [4.19, 8.28, 8.953], [0.621, 6.769, 10.286], [4.372, 3.492, 10.202], [7.841, 0.027, 9.821], [0.289, 7.352, 5.041], [3.415, 0.221, 5.902], [9.885, 5.985, 10.995], [2.917, 8.912, 9.782], [9.588, 9.929, 7.905], [3.691, 1.411, 11.975], [2.078, 2.391, 10.046], [7.553, 1.639, 11.836], [7.849, 1.303, 7.655], [10.303, 8.498, 7.955], [2.657, 5.803, 8.215], [1.416, 5.837, 9.251], [7.112, 9.356, 7.273], [8.732, 4.411, 6.068], [4.313, 8.902, 7.452], [8.168, 8.371, 5.04], [0.96, 1.688, 9.134], [1.124, 9.714, 11.872], [10.485, 8.037, 9.497], [4.19, 2.051, 7.591], [7.878, 3.098, 5.575], [4.377, 10.126, 17.157], [3.553, 9.117, 12.287], [0.945, 6.06, 19.148], [9.134, 6.36, 14.27], [1.012, 4.414, 22.836], [10.087, 3.722, 17.654], [4.513, 4.414, 22.836], [1.013, 9.663, 22.837], [9.765, 2.005, 20.827], [4.47, 0.796, 19.158], [2.837, 1.006, 17.02], [8.013, 9.662, 22.836], [8.09, 10.111, 16.983], [4.332, 4.941, 17.457], [6.319, 7.208, 18.738], [4.514, 9.663, 22.836], [2.773, 7.632, 18.639], [6.264, 9.98, 21.017], [6.262, 2.007, 20.827], [9.764, 9.98, 21.016], [8.114, 6.143, 19.234], [6.256, 5.731, 17.397], [0.933, 5.15, 17.428], [2.763, 8.512, 22.407], [4.51, 7.223, 22.774], [4.4, 6.119, 19.198], [9.764, 3.263, 22.409], [9.712, 6.278, 17.078], [4.514, 5.848, 21.306], [8.016, 4.413, 22.837], [8.016, 7.221, 22.777], [4.515, 1.973, 22.784], [9.682, 7.588, 18.692], [2.763, 4.732, 21.018], [9.712, 0.898, 17.141], [4.644, 9.974, 15.206], [9.764, 4.727, 21.014], [6.264, 3.262, 22.41], [9.764, 8.512, 22.408], [4.772, 3.233, 18.41], [1.014, 7.221, 22.781], [4.515, 0.601, 21.311], [2.758, 7.258, 20.823], [2.66, 8.977, 17.13], [1.014, 1.972, 22.782], [9.839, 8.848, 16.974], [9.424, 4.693, 13.636], [0.948, 10.149, 17.167], [2.765, 2.01, 20.829], [6.247, 0.459, 17.317], [9.596, 2.118, 18.738], [2.764, 3.264, 22.411], [1.048, 1.148, 19.059], [0.953, 8.648, 18.896], [2.918, 2.096, 18.69], [6.265, 4.73, 21.019], [6.264, 7.256, 20.825], [6.413, 2.033, 18.672], [8.121, 3.306, 14.331], [7.931, 3.274, 19.151], [7.733, 0.754, 15.074], [8.015, 0.598, 21.309], [1.013, 5.85, 21.307], [8.062, 0.723, 19.142], [4.759, 8.495, 18.37], [8.014, 1.971, 22.779], [1.015, 0.6, 21.31], [4.507, 4.555, 15.526], [8.016, 5.847, 21.307], [9.767, 7.255, 20.825], [6.264, 8.513, 22.407], [2.765, 9.984, 21.02], [2.699, 6.277, 17.132], [9.793, 0.517, 12.112], [6.884, 3.28, 12.628], [7.708, 7.49, 11.311], [7.817, 8.552, 18.436], [4.808, 10.384, 11.315], [7.5, 8.739, 15.634], [9.006, 7.558, 15.699], [2.711, 0.147, 13.991], [3.067, 2.803, 14.317], [5.542, 1.123, 10.031], [6.396, 9.697, 14.351], [0.954, 10.189, 15.215], [8.093, 4.69, 17.785], [2.411, 3.816, 17.804], [2.61, 3.892, 12.034], [4.248, 5.172, 11.683]]}, "run_times": ["melt and quench of 2 cells with the learned potential PET-MAD, 64 runs (161 atoms): 1,964 to 5,217 s each on 4 vCPUs (AMD EPYC, Intel Xeon).", "r²SCAN relaxation, 127 runs (161 atoms): 102 to 968 s each on 16 vCPUs (AMD EPYC, Intel Xeon).", "HSE06 single point, 4 runs (161 atoms): 380 to 702 s each on 16 vCPUs (AMD EPYC, Intel Xeon)."]}